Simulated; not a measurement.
{"formula": "Cu3PSe4", "space_group": "Pmn2_1", "property": "point defect", "of": {"defect": "Cl on Se's site", "site": ["Se", "4b", 0.2427, 0.6639, 0.6168]}, "method": {"name": "HSE06 supercell at one k-point, with the atoms held where r²SCAN left them after a search in PBEsol, and corrected for its size", "program": "VASP 6.6.1, with our DFT code for the band gap and the permittivities, our DFT code for the step to the valence-band top, and pydefect 0.10.1 for the correction", "known_error": "Twenty donors' levels were 0.13 eV from measured ones on average, but the eight deeper than 0.1 eV were 0.3 off and the worst 1.2. Any check of this hybrid's levels against measurement, here or in the notes, used r²SCAN's step from the supercell's highest filled level to the valence-band top. None was repeated with the hybrid's own step, which is used here. That step is calculated in our DFT code, and is taken to be the same in VASP."}, "notes": ["Only the nearest neighbours are listed, so longer bonds may be left out.", "The remaining notes are on the crystal's structure and ground state.", "r²SCAN puts Cu's and Ag's filled d levels too high, so such a compound's gap is typically 0.6 to 1.1 eV too narrow, and can close."], "caution": "Some of these results are doubtful; see the notes after them.", "values": {"host_band_gap_eV": 1.06, "stable_charges": [0, -1], "further_charges_may_be_stable": true, "transition_levels": [{"charges": "0/-1", "above_valence_band_eV": null, "below_conduction_band_eV": null}]}, "structure": {"cell": {"a": 7.675, "b": 6.668, "c": 6.377}, "sites": [["Cu", "2a", 0, 0.1539, 0], ["Cu", "4b", 0.2465, 0.3242, 0.4897], ["P", "2a", 0, 0.8275, 0.4989], ["Se", "2a", 0, 0.1453, 0.623], ["Se", "2a", 0, 0.8214, 0.1423], ["Se", "4b", 0.2427, 0.6639, 0.6168]], "relaxed_in": "r²SCAN", "starting_structure": "a measured one from the Crystallography Open Database"}, "ground_state": {"method": "r²SCAN", "program": "our DFT code", "energy_above_hull_meV_per_atom": 0, "magnetic_order": "none"}, "notes_on_the_results": {"notes": ["Charges from +1 to −1 were calculated, in a supercell of 64 atoms whose images lie 12.0 Å apart. There, at one mean-value k-point, away from Γ, VASP relaxed ten defect structures with PBEsol, and then, with r²SCAN, the best at each charge that the defect held. A relaxation stops, often at its first step in the second functional, once it is predicted to gain under 4 meV more in the first or 8 meV in the second, and that gain is counted. One that runs out of steps may have up to 50 meV left. The size correction (after Kumagai and Oba) uses a static permittivity of 12.3 to 13.1 by axis, from our DFT code's perturbation theory with r²SCAN. That functional gives this crystal a direct gap of only 0.34 eV, so the permittivity is a rough one, from a coarse k-mesh that avoids the points of high symmetry. Of three sites it is on the one that is lowest at a charge of +1, by 0.21 and 0.21 eV in PBEsol. Its other charges were started only there, and on another site its levels may differ.", "VASP then ran HSE06 on two of the defect's structures and on the perfect cell, with the atoms held. Those are the states that were stable in r²SCAN or might become so, and the hybrid hasn't tested any other charge. The valence-band top is the perfect cell's highest level, moved by HSE06's own step from its k-point to the true top, and the gap of 1.1 eV is HSE06's by our DFT code. The step from the perfect cell's highest filled level to the valence-band top is 0.22 eV, by two HSE06 runs in our DFT code on r²SCAN's structures: the perfect supercell at its one k-point, and the crystal's own cell on a k-mesh. Having only one k-point shifts that level, usually downwards through the exact exchange, and counting the step from it cancels that error.", "A carrier is widely spread in the hybrid. In so small a cell its exchange with itself and the size correction then make its level too deep, so that isn't settled. In our tests such acceptors came out 0.15 to 0.35 eV deeper than measured.", "As the Fermi level rises through the gap, the defect's charge goes from 0 to −1. (0/−1) isn't settled, and came out 0.25 eV above the valence-band top and 0.81 eV below the conduction-band bottom. No positive state was found to be stable in the gap.", "Counting from the valence-band top, the study from r²SCAN's energies, in the same gap, has (0/−1) shallow, about 0.038 eV from the valence-band top by a hydrogen-like model. Not all of that study's levels are settled.", "At a charge of 0, with one unpaired electron and 50% of the atoms' spin on four Se, one P and three Cu, it has 3 Cu at 2.33 to 2.39 Å, where Se had 1 P at 2.29 Å and 3 Cu at 2.38 to 2.44 Å, and lies 0.8 Å off the site. At a charge of −1, it has 3 Cu at 2.33 to 2.40 Å, where Se had 1 P at 2.29 Å and 3 Cu at 2.38 to 2.44 Å, and lies 0.8 Å off the site.", "At a charge of 0, HSE06 leaves a force of 0.8 eV/Å, net of any in the perfect cell, on an atom, so that state might gain up to some tenths of an eV by relaxing. At a charge of 0 a carrier has a wide orbital, which in so small a cell gains up to 0.10 eV too much by exchange with itself, so it may be bound that much less.", "The study in r²SCAN has this doubt. By a count of its electrons it could be a donor, but no run at a positive charge gave a state that is counted. r²SCAN's valence band lies above HSE06's, and may cover a donor level. So any level near that band may be wrong, and a positive charge may be stable."]}, "run_times": {"this_property": ["Our DFT code, r²SCAN single point (16 atoms, 36 k-points): 10 s on 4 vCPUs (AMD EPYC).", "Our DFT code, HSE06 single point with band energies (16 atoms, 54 k-points, bands at 3 k-points): 4.8 min on 16 vCPUs (AMD EPYC).", "Our DFT code, r²SCAN single point with band energies (16 atoms, 64 k-points, bands at 4 k-points): 28 s on 4 vCPUs (AMD EPYC).", "Our DFT code, r²SCAN DFPT permittivity and Born charges with their ground state (16 atoms, 36 k-points): 5.7 min on 16 vCPUs (AMD EPYC).", "Our DFT code, r²SCAN DFPT Γ-point phonons with their ground state (16 atoms, 36 k-points): 51 min on 16 vCPUs (AMD EPYC).", "pydefect, finite-size charge corrections, 10 runs: 2 to 3 s each on 4 vCPUs, summing to 21 s.", "Our DFT code, HSE06 single point of the perfect supercell for the step to the valence-band top (64 atoms, 1 k-point): 22 s on 16 vCPUs (Intel Xeon).", "Our DFT code, HSE06 single point with band edges for the step to the valence-band top (16 atoms, 64 k-points): 30 s on 16 vCPUs (Intel Xeon).", "Its runs, timed or not, include those on the perfect crystal, and the semilocal search for the defect's structures."]}}